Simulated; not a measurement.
{"material": "amorphous Sn₅₁In₄₉ oxide", "family": "amorphous oxide semiconductors", "design": {"base": "In", "second": "Sn", "second_percent": 51, "third": null, "third_percent": 0, "fourth": null, "fourth_percent": 0}, "nominal_atomic_percent": {"In": 17.79, "O": 63.7, "Sn": 18.51}, "method": "One cell of this glass, which learned potentials quenched from the melt and DFT then relaxed. One cell's values scatter about the glass's. Springs kept the hot anions from pairing. So fast a quench leaves more disorder than a real glass has, and the composition may really crystallise or unmix. VASP then calculated the cells in r²SCAN+rVV10 at one k-point, without spin. A cell counts as relaxed if no force is over 0.15 eV/Å. A learned potential proposes how the ions follow a strain or a field, and directions in which it slides are pinned. That can leave one cell's modulus a fifth too high. The moduli are Voigt's averages, an upper bound. Neighbours are counted within 1.32 times the cation's usual distance to its three nearest anions, and their means are over the cations. The mean bond length averages each kind of bond's median. The formation energy is from the elements' crystals and molecules, whose runs had their own cutoff and k-meshes, with no correction. The electrons' responses are plain r²SCAN's. ε∞ is from our DFT code, by perturbation theory on a 3×3×3 mesh, with the cells as VASP had relaxed them. The ions' part of κ is VASP's, with Born charges from a finite field at one k-point. The spectrum is VASP's, of independent electrons on a 3×3×3 mesh, with the empty bands raised by HSE06's shift. Tauc's line is fitted where α is 30,000 to 200,000 per cm, and no gap is given where it ends well below the cells' lowest transitions. The index is at 633 nm, from our DFT code's ε∞, with that spectrum's dispersion.", "check_against_measurements": {"summary": "Against measurements on dense films and bulk glasses of oxides and oxynitrides, this method's mean error, and its root-mean-square error in a change, were: density 1% low and 5% (45 cases); Young's modulus 18% low and 21% (29 cases); index 1% high and 3% (34 cases); dielectric constant κ 3% low and 37% (76 cases); Tauc gap 13% low and 23% (31 cases, and 1 with no value). Over amorphous materials of all sorts, they were 1% high and 2% for 50 bond lengths, and 1% high and 13% for 53 coordination numbers. No formation energy or thermal conductivity was compared. Those cases had ε∞ from VASP's finite field at one k-point, so the index and κ with our DFT code's ε∞ haven't been compared with measurements.", "properties": {"density": {"bar": "met", "least_change_taken_as_resolved": "12%"}, "Young's modulus": {"bar": "missed, with an error in a change of 21% (23% among films), against a bar of 11% and 64% for predicting no change", "least_change_taken_as_resolved": "26%"}, "refractive index": {"bar": "missed, with an error in a change of 4.1% among films, against a bar of 3.5% and 19% for predicting no change", "least_change_taken_as_resolved": "7%"}, "dielectric constant κ": {"bar": "missed, with an error in a change of 37% (45% among films), against a bar of 15% and 90% for predicting no change", "least_change_taken_as_resolved": "57%"}, "mean bond length": {"bar": "missed, with an error in a change of 2.7% among films, against a bar of 2% and 22% for predicting no change", "least_change_taken_as_resolved": "4%"}, "mean coordination number": {"bar": "missed, with an error in a change of 13% (15% among films), against a bar of 10% and 69% for predicting no change", "least_change_taken_as_resolved": "17%"}}}, "atoms_in_the_cell": {"In": 18, "O": 63, "Sn": 18}, "density_g_per_cm3": 6.851, "youngs_modulus_gpa": 100.28, "mean_coordination": 5.722, "mean_bond_length_angstrom": 2.113, "formation_energy_ev_per_atom": -1.767, "static_dielectric_constant": 17.594, "refractive_index": 2.204, "bulk_modulus_gpa": 94.803, "shear_modulus_gpa": 37.879, "electronic_dielectric_constant": 4.526, "hse06_gap_between_levels_at_gamma_ev": 2.061, "failures": [], "structure_from_the_learned_potential": {"cubic_cell_side_angstrom": 10.838, "positions_angstrom": {"In": [[10.141, 6.011, 1.905], [5.664, 3.343, 10.035], [3.548, 8.202, 6.76], [1.539, 8.004, 3.999], [4.875, 7.869, 9.762], [7.969, 5.429, 4.874], [0.063, 1.937, 8.357], [4.141, 10.242, 4.183], [7.937, 0.642, 6.409], [6.198, 6.099, 7.462], [2.283, 10.396, 8.826], [6.431, 8.462, 1.767], [4.473, 5.927, 4.049], [0.819, 4.886, 6.353], [5.256, 0.465, 8.375], [8.0, 0.984, 10.473], [9.172, 10.644, 3.296], [4.226, 0.627, 0.98]], "O": [[2.448, 9.521, 5.464], [0.856, 0.269, 7.448], [7.03, 8.0, 10.062], [9.177, 9.811, 6.959], [2.618, 9.614, 2.795], [10.782, 10.589, 1.804], [1.036, 3.685, 4.492], [2.756, 1.164, 4.851], [4.212, 9.544, 8.643], [7.302, 10.813, 8.577], [2.993, 7.068, 10.528], [5.564, 8.477, 3.601], [4.425, 6.784, 8.079], [0.485, 6.809, 5.522], [3.336, 4.473, 2.766], [4.657, 9.115, 0.679], [4.804, 6.328, 1.83], [6.883, 4.234, 6.478], [3.138, 7.053, 5.05], [1.828, 8.477, 8.035], [5.394, 0.294, 2.641], [3.367, 1.428, 8.64], [7.642, 6.644, 1.602], [1.595, 5.5, 8.371], [7.962, 5.648, 8.454], [9.518, 4.588, 6.15], [3.659, 4.106, 10.529], [6.049, 3.143, 1.413], [6.202, 5.339, 10.523], [1.534, 3.102, 7.275], [10.763, 9.446, 4.74], [2.408, 10.724, 0.126], [9.19, 9.924, 10.152], [10.199, 3.95, 8.875], [8.139, 2.343, 4.264], [8.321, 9.263, 1.94], [9.839, 7.078, 10.695], [6.015, 1.46, 6.726], [8.477, 7.508, 4.996], [7.542, 2.821, 9.308], [8.066, 1.137, 1.792], [8.907, 4.645, 0.605], [7.036, 8.128, 7.322], [3.673, 4.183, 5.407], [10.062, 1.61, 10.392], [9.226, 2.026, 7.12], [0.894, 5.164, 0.655], [4.698, 3.751, 8.065], [6.009, 6.584, 5.454], [5.083, 2.365, 4.221], [10.52, 1.14, 4.404], [6.377, 4.772, 3.672], [1.415, 2.585, 10.187], [0.97, 8.667, 10.672], [10.656, 7.875, 2.486], [2.271, 6.993, 2.232], [2.709, 1.774, 2.05], [7.592, 10.35, 4.698], [9.974, 7.645, 8.148], [5.63, 1.19, 10.405], [9.379, 4.841, 3.401], [5.077, 9.598, 5.978], [10.804, 2.748, 1.898]], "Sn": [[10.514, 3.632, 10.829], [5.207, 3.142, 6.121], [6.623, 1.928, 2.961], [0.901, 7.169, 9.231], [2.634, 8.621, 1.084], [8.043, 6.199, 10.374], [1.11, 0.157, 5.458], [6.362, 5.082, 1.735], [10.064, 3.026, 3.845], [1.037, 1.217, 1.021], [8.282, 9.016, 8.618], [2.773, 3.489, 8.792], [10.006, 8.153, 6.145], [10.012, 8.942, 0.858], [2.948, 5.459, 1.064], [6.688, 8.548, 5.298], [2.898, 2.909, 3.879], [8.504, 3.797, 7.774]]}}, "structure_relaxed_by_dft": {"cubic_cell_side_angstrom": 10.81, "positions_angstrom": {"In": [[10.104, 6.002, 1.902], [5.648, 3.327, 9.999], [3.529, 8.175, 6.755], [1.53, 7.984, 3.992], [4.864, 7.824, 9.748], [7.949, 5.416, 4.86], [0.065, 1.924, 8.349], [4.133, 10.233, 4.182], [7.915, 0.657, 6.36], [6.161, 6.057, 7.449], [2.266, 10.349, 8.82], [6.412, 8.449, 1.769], [4.464, 5.954, 4.014], [0.871, 4.881, 6.327], [5.238, 0.436, 8.332], [7.971, 0.984, 10.441], [9.147, 10.637, 3.284], [4.231, 0.617, 0.969]], "O": [[2.444, 9.499, 5.464], [0.852, 0.256, 7.443], [7.015, 7.986, 10.039], [9.144, 9.791, 6.927], [2.608, 9.601, 2.799], [10.762, 10.569, 1.814], [1.054, 3.698, 4.464], [2.74, 1.169, 4.838], [4.189, 9.493, 8.629], [7.28, 10.786, 8.546], [2.971, 7.046, 10.493], [5.528, 8.434, 3.602], [4.393, 6.746, 8.066], [0.471, 6.779, 5.493], [3.373, 4.464, 2.741], [4.645, 9.099, 0.678], [4.812, 6.338, 1.789], [6.876, 4.213, 6.447], [3.109, 7.02, 5.054], [1.792, 8.441, 8.005], [5.396, 0.28, 2.633], [3.359, 1.412, 8.623], [7.641, 6.636, 1.596], [1.599, 5.475, 8.353], [7.953, 5.63, 8.411], [9.529, 4.515, 6.084], [3.654, 4.095, 10.498], [6.031, 3.138, 1.401], [6.184, 5.336, 10.47], [1.531, 3.074, 7.245], [10.731, 9.426, 4.724], [2.4, 10.702, 0.138], [9.169, 9.902, 10.119], [10.176, 3.949, 8.865], [8.104, 2.329, 4.28], [8.298, 9.254, 1.926], [9.826, 7.056, 10.66], [5.989, 1.456, 6.695], [8.451, 7.485, 4.987], [7.527, 2.818, 9.272], [8.052, 1.157, 1.785], [8.858, 4.625, 0.599], [6.998, 8.095, 7.316], [3.649, 4.183, 5.398], [10.03, 1.597, 10.374], [9.21, 2.006, 7.11], [0.888, 5.148, 0.661], [4.685, 3.749, 8.035], [5.981, 6.565, 5.446], [5.055, 2.359, 4.2], [10.485, 1.153, 4.425], [6.359, 4.76, 3.653], [1.416, 2.582, 10.18], [0.972, 8.656, 10.647], [10.639, 7.862, 2.476], [2.288, 6.975, 2.24], [2.723, 1.78, 2.053], [7.562, 10.315, 4.667], [9.933, 7.611, 8.124], [5.628, 1.174, 10.367], [9.326, 4.825, 3.372], [5.067, 9.589, 5.984], [10.767, 2.743, 1.925]], "Sn": [[10.471, 3.611, 0.01], [5.188, 3.141, 6.097], [6.603, 1.929, 2.951], [0.885, 7.137, 9.218], [2.631, 8.604, 1.087], [8.03, 6.185, 10.327], [1.106, 0.159, 5.458], [6.359, 5.076, 1.717], [10.034, 3.044, 3.893], [1.047, 1.226, 1.045], [8.254, 9.0, 8.588], [2.763, 3.469, 8.768], [9.982, 8.134, 6.129], [9.99, 8.93, 0.857], [2.937, 5.443, 1.052], [6.664, 8.526, 5.296], [2.903, 2.913, 3.861], [8.5, 3.782, 7.741]]}}, "run_times": ["r²SCAN response to a field in our DFT code, 4 runs (99 to 102 atoms): 29 to 30 s each on one H100."]}